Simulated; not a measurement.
{"formula": "AgAl(SO4)2", "space_group": "C2/m", "property": "orbital make-up of the electronic states", "method": {"name": "r²SCAN, with Löwdin's projections of the states", "program": "our DFT code", "known_error": "In our tests on 61 crystals, our DFT code and VASP agreed within 0.05 eV on a centre and 1 point on a share nine times in ten, but another choice of orbitals often changes a share by 10 to 60% of itself, and typically moves a centre by 0.1 eV, or by 0.3 for an early metal's d and 0.7 for a metal's p."}, "notes": ["Our DFT code projects the states on free atoms' orbitals, made orthogonal by Löwdin's method, and our own script averages over energy, so counts and shares are approximate.", "A shell's centre is the mean energy of the middle 80% of its filled states, over all its element's atoms, and its marks are the means around their 10% and 90% points. Its count includes its share of the bonds, so a formally empty shell has one too.", "Energies are from the valence-band top, and states are counted down to −12 eV. A shell may have gaps between its marks, so its centre is a mean and needn't be a level. Weight in a distant band can pull a mark far out, and the centre too.", "The shares of the highest filled and the lowest empty state are means over any states that are degenerate with them. Those within 0.3 eV can differ, since a flatter band nearby can outweigh that state.", "The remaining notes are on the crystal's structure and ground state.", "r²SCAN puts Cu's and Ag's filled d levels too high, so such a compound's gap is typically 0.8 to 1.5 eV too narrow, and can close."], "caution": "Some of these results are doubtful; see the notes after them.", "structure": {"cell": {"a": 7.917, "b": 5.048, "c": 7.249, "beta": 88.93}, "sites": [["Ag", "2a", 0, 0, 0], ["Al", "2c", 0, 0, 0.5], ["S", "4i", 0.3564, 0, 0.29], ["O", "4i", 0.2275, 0, 0.4394], ["O", "4i", 0.2888, 0, 0.1065], ["O", "8j", 0.0347, 0.2613, 0.6851]], "relaxed_in": "r²SCAN", "starting_structure": "a calculated one, made by putting other elements into a structure from the Materials Project or the Crystallography Open Database and relaxing it with the learned potential PET-OMat"}, "values": {"filled_shells": {"Ag 4d": {"electrons_per_atom": 10.0, "centre_eV": -0.8, "lower_mark_eV": -2.2, "upper_mark_eV": -0.2}, "Al 3p": {"electrons_per_atom": 0.8, "centre_eV": -8.14, "lower_mark_eV": -11.0, "upper_mark_eV": -4.1}, "S 3p": {"electrons_per_atom": 1.2, "centre_eV": -7.53, "lower_mark_eV": -9.2, "upper_mark_eV": -4.3}, "O 2p": {"electrons_per_atom": 4.9, "centre_eV": -4.22, "lower_mark_eV": -8.7, "upper_mark_eV": -1.6}}, "shares_within_0.3_eV_of_the_valence_band_top_percent": {"Ag 4d": 76, "O 2p": 20, "S 3p": 1, "the rest": 3}, "shares_within_0.3_eV_of_the_conduction_band_bottom_percent": {"O 2p": 4, "Al 3p": 1, "S 3p": 1, "the rest": 94}, "shares_of_the_highest_filled_state_percent": {"Ag 4d": 71, "O 2p": 27, "the rest": 2}, "shares_of_the_lowest_empty_state_percent": {"O 2p": 2, "S 3p": 1, "the rest": 97}}, "ground_state": {"method": "r²SCAN", "program": "our DFT code", "energy_above_hull_meV_per_atom": 5, "magnetic_order": "none"}, "notes_on_the_results": {"notes": ["What a shell has below the lowest energy that is counted, as in the 2s bands of N, O and F, is left out, so its count can be short. That limit may run through a band here, so the marks and centres of Al 3p may depend on it.", "The rest of the states lies in shells that aren't named, such as most elements' outer s, or in no orbital, as between the atoms. At the conduction-band bottom it is so large that the named shells are a poor description. Most metals' empty p shells aren't projected on, so their neighbours' counts and shares take in part of that weight."]}, "run_times": {"this_property": ["Our DFT code, r²SCAN single point with density of states (12 atoms, 144 k-points, 1,352-point k-mesh for the density of states): 13 s on 16 vCPUs (AMD EPYC)."]}}